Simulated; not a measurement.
{"formula": "HgVTeO6", "space_group": "C2/c", "property": "orbital make-up of the electronic states", "method": {"name": "r²SCAN, with Löwdin's projections of the states", "program": "our DFT code", "known_error": "In our tests on 61 crystals, our DFT code and VASP agreed within 0.05 eV on a centre and 1 point on a share nine times in ten, but another choice of orbitals often changes a share by 10 to 60% of itself, and typically moves a centre by 0.1 eV, or by 0.3 for an early metal's d and 0.7 for a metal's p."}, "notes": ["Our DFT code projects the states on free atoms' orbitals, made orthogonal by Löwdin's method, and our own script averages over energy, so counts and shares are approximate.", "A shell's centre is the mean energy of the middle 80% of its filled states, over all its element's atoms, and its marks are the means around their 10% and 90% points. Its count includes its share of the bonds, so a formally empty shell has one too.", "What a shell has below the lowest energy that is counted, as in the 2s bands of N, O and F, is left out, so its count can be short.", "Energies are from the valence-band top, and states are counted down to −12 eV, or −17 for Hg 5d and Te 5s. A shell may have gaps between its marks, so its centre is a mean and needn't be a level. Weight in a distant band can pull a mark far out, and the centre too.", "The shares of the highest filled and the lowest empty state are means over any states that are degenerate with them. Those within 0.3 eV can differ, since a flatter band nearby can outweigh that state.", "The rest of the states lies in shells that aren't named, such as most elements' outer s, or in no orbital, as between the atoms. Most metals' empty p shells aren't projected on, so their neighbours' counts and shares take in part of that weight.", "These states are calculated without spin–orbit coupling, which would split Hg 5d and Te 5p.", "The remaining notes are on the crystal's structure and ground state.", "r²SCAN can choose the wrong magnetic order, or give one to a crystal that really has none."], "caution": "The crystal's structure or ground state is in some doubt; see the notes after the results.", "values": {"filled_shells": {"Hg 5d": {"electrons_per_atom": 9.8, "centre_eV": -6.0, "lower_mark_eV": -7.4, "upper_mark_eV": -3.8}, "V 3d": {"electrons_per_atom": 2.9, "centre_eV": -3.45, "lower_mark_eV": -6.7, "upper_mark_eV": 0.0}, "Te 5s": {"electrons_per_atom": 0.7, "centre_eV": -10.69, "lower_mark_eV": -11.1, "upper_mark_eV": -5.9}, "Te 5p": {"electrons_per_atom": 1.2, "centre_eV": -6.72, "lower_mark_eV": -8.0, "upper_mark_eV": -4.5}, "O 2p": {"electrons_per_atom": 5.0, "centre_eV": -3.99, "lower_mark_eV": -7.2, "upper_mark_eV": -2.2}}, "shares_within_0.3_eV_of_the_valence_band_top_percent": {"V 3d": 73, "O 2p": 19, "Te 5s": 4, "Te 5p": 1, "Hg 5d": 1, "the rest": 3}, "shares_within_0.3_eV_of_the_conduction_band_bottom_percent": {"V 3d": 69, "O 2p": 21, "Te 5s": 5, "Te 5p": 1, "the rest": 4}, "shares_of_the_highest_filled_state_percent": {"V 3d": 72, "O 2p": 18, "Te 5s": 3, "Te 5p": 2, "Hg 5d": 1, "the rest": 3}, "shares_of_the_lowest_empty_state_percent": {"V 3d": 69, "O 2p": 19, "Te 5s": 7, "Te 5p": 1, "the rest": 4}}, "structure": {"cell": {"a": 5.091, "b": 9.212, "c": 10.275, "beta": 96.82}, "sites": [["Hg", "4a", 0, 0, 0], ["V", "4e", 0, 0.3034, 0.25], ["Te", "4e", 0, 0.6184, 0.25], ["O", "8f", 0.0996, 0.4554, 0.1463], ["O", "8f", 0.1688, 0.144, 0.138], ["O", "8f", 0.1792, 0.2403, 0.6531]], "relaxed_in": "r²SCAN", "starting_structure": "a calculated one from the Alexandria database"}, "ground_state": {"method": "r²SCAN", "program": "our DFT code", "energy_above_hull_meV_per_atom": 28, "magnetic_order": "antiferromagnetic"}, "notes_on_the_results": {"notes": ["The remaining notes are on the crystal's structure and ground state.", "The crystal's relaxation began in space group P-31c with 18 atoms in the primitive cell, and didn't keep that symmetry.", "Without a U, the gap in r²SCAN of a compound with moments on an open d shell can be several times too narrow."]}, "run_times": {"this_property": ["Our DFT code, r²SCAN single point with density of states (36 atoms, 72 k-points, 396-point k-mesh for the density of states, spin-polarised): 98 s on 16 vCPUs (AMD EPYC)."]}}